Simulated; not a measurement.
{"formula": "ZnP3O9", "space_group": "Cc", "property": "band gap", "method": {"name": "HSE06, without phonons or spin–orbit coupling", "program": "dft", "known_error": "In our tests HSE06 and r²SCAN disagreed on which magnets are half-metals, as on Co₂MnSi and Co₂FeSi, and we have no test of one spin's gap against measurement."}, "notes": ["HSE06 exaggerates a metal's splitting of the spins, and can make a half-metal of one that really has no such gap, or no moments.", "The calculation keeps the crystal's symmetry, so it could miss a gap that needs orbitals or charges to order, or atoms to pair.", "The remaining notes are on the crystal's structure and ground state.", "r²SCAN can give a metal moments that are too large, or that the real one lacks, and can choose the wrong order."], "caution": "The crystal's structure or ground state is in some doubt; see the notes after the results.", "values": {"band_gap_eV": 0.0, "gap_of_one_spin_eV": 7.63, "sizes_of_the_largest_moments_within_atomic_spheres_μB": {"O": 0.23}}, "structure": {"cell": {"a": 13.198, "b": 6.543, "c": 9.442, "beta": 127.51}, "sites": [["Zn", "4a", 0, 0.2331, 0], ["P", "4a", 0.1394, 0.4147, 0.825], ["P", "4a", 0.2567, 0.0624, 0.7701], ["P", "4a", 0.3579, 0.3951, 0.6727], ["O", "4a", 0.0363, 0.3422, 0.8331], ["O", "4a", 0.096, 0.4877, 0.1527], ["O", "4a", 0.1347, 0.0073, 0.1012], ["O", "4a", 0.2273, 0.4248, 0.4787], ["O", "4a", 0.2359, 0.2346, 0.8709], ["O", "4a", 0.3379, 0.1748, 0.7206], ["O", "4a", 0.3402, 0.0935, 0.4083], ["O", "4a", 0.3644, 0.4504, 0.2943], ["O", "4a", 0.4698, 0.3875, 0.6708]], "relaxed_in": "r²SCAN", "starting_structure": "a calculated one from the Alexandria database"}, "ground_state": {"method": "r²SCAN", "program": "dft", "energy_above_hull_meV_per_atom": 98, "band_gap_eV": 0.0, "magnetic_order": "ferromagnetic"}, "notes_on_the_results": {"notes": ["The bands touch, cross or nearly do, so any gap is under 0.05 eV.", "The band edges aren't followed once the gap has closed, so how far the bands overlap or have crossed is unknown.", "It is a half-metal in HSE06: the majority spin has a gap of 7.63 eV, with the Fermi level about 0.7 eV above the gap's lower edge.", "In r²SCAN it is a half-metal too.", "The remaining notes are on the crystal's structure and ground state.", "The ground state's Fermi level lies about 0.3 eV below a gap of about 5.8 eV, with 2 holes between them for every 26 atoms. The crystal's carriers and moments are those of holes in its anions' p bands. A functional without exact exchange spreads such holes too far, and so can a hybrid on the same symmetric structure. A real crystal would probably trap them, on single anions or in bonds between two, and not be a magnetic metal."]}, "run_times": {"this_property": ["HSE06 single point with band energies (26 atoms, 48 k-points, bands at 15 k-points, spin-polarised): 2.6 min on 16 vCPUs (AMD EPYC)."]}}